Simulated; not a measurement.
{"formula": "Ag3MnS4", "space_group": "I-42m", "property": "plasma frequency and Fermi velocity", "method": {"name": "r²SCAN", "program": "The DFT code and BoltzTraP2 26.3.1", "known_error": "In our tests on 28 metals, its plasma frequencies missed the measured ones by 13% in the median and were mostly too high, most of all in the magnets Fe and FeSn, at 1.7 and 2.6 times the measured."}, "notes": ["BoltzTraP2 interpolated the bands from 301 irreducible k-points. The sums over the Fermi surface are at 300 K, without spin–orbit coupling. The plasma frequency is Drude's, unscreened. All electrons are taken to have one mean free path λ, which isn't calculated. Correlations that make electrons heavier are left out.", "These are the figures of the magnetic order that is given, and can change much with that order.", "The remaining notes are on the crystal's structure and ground state.", "Without a U, r²SCAN can turn an insulating sulfide or selenide with moments into a metal, as r²SCAN did GaV₄S₈ in our tests, though most such metals had no gap in HSE06 either.", "r²SCAN can give a metal moments that are too large, or that the real one lacks, and can choose the wrong order."], "values": {"plasma_frequency_eV": 1.4, "rms_fermi_velocity_1e5_m_per_s": 2.23, "resistivity_times_mean_free_path_1e-16_ohm_m2": 59.7, "lowest_plasma_frequency_eV": 1.36, "highest_plasma_frequency_eV": 1.48, "resistivity_times_mean_free_path_along_best_axis_1e-16_ohm_m2": 56.9, "resistivity_times_mean_free_path_along_worst_axis_1e-16_ohm_m2": 61.2, "spin_polarisation_of_current_percent": 100}, "structure": {"cell": {"a": 5.679, "c": 10.736}, "sites": [["Ag", "2a", 0, 0, 0], ["Ag", "4d", 0, 0.5, 0.25], ["Mn", "2b", 0, 0, 0.5], ["S", "8i", 0.2228, 0.2228, 0.3874]], "relaxed_in": "r²SCAN", "starting_structure": "a calculated one from the Alexandria database"}, "ground_state": {"method": "r²SCAN", "program": "dft", "energy_above_hull_meV_per_atom": 103, "magnetic_order": "ferromagnetic"}, "notes_on_the_results": {"notes": ["The plasma frequency is 1.36 eV in the ab plane and 1.48 along c, with a root mean square of 1.40.", "The resistivity times λ is 61.2 × 10⁻¹⁶ Ω m² in the ab plane and 56.9 along c, with a harmonic mean of 59.7.", "The mean plasma frequency is 1.40 eV for the majority spin and 0.05 eV for the minority spin, which add in squares. In these sums the two spins have 0.32 and 0.00 states per eV and atom. With one relaxation time, the current's spin polarisation is 100%, in favour of the majority spin."]}, "run_times": {"this_property": ["r²SCAN single point with band energies, 5 runs (8 atoms, 576 k-points, spin-polarised): from 18 s (bands at 50 k-points) to 39 s (bands at 320 k-points) on 16 vCPUs (AMD EPYC), summing to 2.4 min.", "BoltzTraP2, band interpolation and Boltzmann transport, 3 runs (8 atoms, 9 bands): from 3 s (50 irreducible k-points) to 5 s (301 irreducible k-points) on 4 vCPUs (AMD EPYC), summing to 11 s.", "Together these used 39 vCPU-minutes."]}}